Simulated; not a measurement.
{"material": "amorphous Si₇₃Ca₂₇ oxynitride with 35% N", "family": "silicate glasses and oxynitrides", "design": {"base": "Si", "second": "Ca", "second_percent": 27, "third": null, "third_percent": 0, "fourth": null, "fourth_percent": 0, "nitrogen": 35}, "nominal_atomic_percent": {"Ca": 10.92, "N": 20.84, "O": 38.71, "Si": 29.53}, "method": "One cell of this glass, which learned potentials quenched from the melt and DFT then relaxed. One cell's values scatter about the glass's. Springs kept the hot anions from pairing. So fast a quench leaves more disorder than a real glass has, and the composition may really crystallise or unmix. VASP then calculated the cells in r²SCAN+rVV10 at one k-point, without spin. A cell counts as relaxed if no force is over 0.15 eV/Å. A learned potential proposes how the ions follow a strain or a field, and directions in which it slides are pinned. That can leave one cell's modulus a fifth too high. The moduli are Voigt's averages, an upper bound. Neighbours are counted within 1.32 times the cation's usual distance to its three nearest anions, and their means are over the cations. The mean bond length averages each kind of bond's median. The formation energy is from the elements' crystals and molecules, whose runs had their own cutoff and k-meshes, with no correction. The electrons' responses are plain r²SCAN's. The spectrum is of independent electrons on a finer mesh, with the empty bands raised by HSE06's shift. Tauc's line is fitted where α is 30,000 to 200,000 per cm, and no gap is given where it ends well below the cells' lowest transitions. The index is at 633 nm, from ε∞ in a finite field, with that spectrum's dispersion.", "check_against_measurements": {"summary": "Against measurements on dense films and bulk glasses of oxides and oxynitrides, this method's mean error, and its root-mean-square error in a change, were: density 1% low and 5% (45 cases); Young's modulus 18% low and 21% (29 cases); index 1% high and 3% (34 cases); dielectric constant κ 3% low and 37% (76 cases); Tauc gap 13% low and 23% (31 cases, and 1 with no value). Over amorphous materials of all sorts, they were 1% high and 2% for 50 bond lengths, and 1% high and 13% for 53 coordination numbers. No formation energy or thermal conductivity was compared.", "properties": {"density": {"bar": "met", "least_change_taken_as_resolved": "12%"}, "Young's modulus": {"bar": "missed, with an error in a change of 21% (23% among films), against a bar of 11% and 64% for predicting no change", "least_change_taken_as_resolved": "26%"}, "refractive index": {"bar": "missed, with an error in a change of 4.1% among films, against a bar of 3.5% and 19% for predicting no change", "least_change_taken_as_resolved": "7%"}, "dielectric constant κ": {"bar": "missed, with an error in a change of 37% (45% among films), against a bar of 15% and 90% for predicting no change", "least_change_taken_as_resolved": "45%"}, "Tauc gap": {"bar": "missed, with an error in a change of 23%, against a bar of 9% and 39% for predicting no change", "least_change_taken_as_resolved": "26%"}, "mean bond length": {"bar": "missed, with an error in a change of 2.7% among films, against a bar of 2% and 22% for predicting no change", "least_change_taken_as_resolved": "4%"}, "mean coordination number": {"bar": "missed, with an error in a change of 13% (15% among films), against a bar of 10% and 69% for predicting no change", "least_change_taken_as_resolved": "17%"}}}, "atoms_in_the_cell": {"Ca": 11, "N": 22, "O": 40, "Si": 31}, "density_g_per_cm3": 2.766, "youngs_modulus_gpa": 92.561, "mean_coordination": 4.524, "mean_bond_length_angstrom": 1.944, "formation_energy_ev_per_atom": -2.371, "static_dielectric_constant": 8.255, "refractive_index": 1.739, "tauc_gap_ev": 5.191, "bulk_modulus_gpa": 71.977, "shear_modulus_gpa": 35.997, "electronic_dielectric_constant": 2.962, "hse06_gap_between_levels_at_gamma_ev": 4.396, "failures": [], "structure_from_the_learned_potential": {"cubic_cell_side_angstrom": 11.076, "positions_angstrom": {"Ca": [[10.278, 9.865, 5.103], [7.981, 4.268, 6.423], [9.166, 3.275, 9.496], [3.236, 4.962, 10.681], [2.107, 0.023, 2.843], [3.588, 4.598, 5.635], [7.634, 0.126, 9.673], [1.856, 10.15, 7.807], [1.853, 7.343, 5.127], [5.879, 6.033, 8.303], [5.117, 9.453, 8.748]], "N": [[0.407, 1.133, 1.088], [9.217, 2.798, 0.759], [2.238, 2.214, 7.685], [0.196, 0.449, 6.758], [9.602, 5.6, 8.397], [4.379, 6.261, 3.917], [6.569, 9.096, 10.862], [6.824, 4.265, 1.493], [0.467, 3.998, 1.531], [0.165, 2.829, 5.739], [6.547, 2.118, 10.574], [4.104, 3.151, 3.984], [8.163, 9.532, 5.912], [9.01, 0.996, 5.403], [3.0, 8.496, 9.614], [1.34, 5.044, 4.235], [9.2, 5.19, 2.402], [0.326, 6.733, 2.146], [6.881, 0.597, 4.453], [9.548, 0.092, 10.934], [2.315, 1.018, 5.015], [7.365, 6.358, 10.561]], "O": [[4.521, 3.146, 1.136], [3.617, 6.013, 8.634], [7.032, 3.889, 8.429], [6.389, 1.839, 2.322], [2.597, 8.023, 7.08], [9.212, 2.526, 7.508], [3.918, 10.012, 0.493], [3.88, 0.107, 8.134], [2.773, 4.791, 1.999], [2.812, 7.343, 2.065], [9.122, 7.913, 10.01], [9.14, 0.858, 2.69], [8.677, 7.787, 1.457], [0.617, 4.071, 9.021], [5.684, 5.366, 6.141], [0.143, 1.59, 9.444], [6.108, 10.551, 1.933], [4.925, 6.136, 1.012], [9.891, 5.212, 5.339], [6.432, 8.108, 7.675], [4.355, 0.485, 3.631], [8.114, 3.136, 3.842], [7.07, 5.49, 3.982], [10.862, 7.758, 5.938], [9.816, 5.282, 10.924], [6.218, 7.794, 5.08], [0.946, 5.254, 6.773], [4.616, 2.722, 8.675], [1.455, 10.616, 10.119], [1.245, 9.002, 3.53], [1.45, 9.155, 0.975], [2.433, 2.233, 2.122], [6.971, 0.332, 7.463], [9.394, 7.458, 3.896], [1.094, 6.664, 8.931], [5.177, 8.302, 2.156], [5.452, 4.58, 10.238], [8.271, 6.864, 6.265], [2.078, 2.793, 10.613], [4.538, 1.918, 6.215]], "Si": [[5.987, 3.178, 9.413], [7.849, 7.989, 0.015], [3.894, 1.64, 7.697], [3.58, 3.387, 2.455], [2.505, 9.473, 10.823], [1.202, 5.172, 2.57], [5.436, 9.424, 1.019], [5.825, 6.257, 4.767], [6.259, 5.407, 0.372], [5.901, 0.507, 3.122], [7.601, 0.025, 6.001], [9.666, 1.247, 1.165], [1.279, 2.576, 1.032], [9.051, 6.263, 9.832], [8.287, 1.491, 3.958], [6.137, 2.734, 1.021], [1.346, 2.634, 9.098], [0.103, 0.394, 10.607], [2.593, 7.273, 8.526], [9.635, 6.838, 2.411], [9.891, 4.251, 1.139], [3.832, 1.667, 4.733], [0.307, 4.486, 5.427], [10.093, 1.693, 6.478], [0.2, 5.481, 8.245], [7.75, 4.476, 2.93], [9.652, 6.862, 5.413], [7.261, 8.203, 6.282], [4.351, 6.929, 2.397], [1.379, 8.081, 2.197], [1.333, 1.616, 6.207]]}}, "structure_relaxed_by_dft": {"cubic_cell_side_angstrom": 11.07, "positions_angstrom": {"Ca": [[10.256, 9.868, 5.112], [7.964, 4.267, 6.402], [9.173, 3.298, 9.478], [3.249, 4.949, 10.673], [2.1, 0.025, 2.86], [3.61, 4.588, 5.622], [7.648, 0.114, 9.65], [1.835, 10.122, 7.806], [1.835, 7.346, 5.148], [5.881, 6.022, 8.303], [5.113, 9.468, 8.727]], "N": [[0.404, 1.13, 1.089], [9.218, 2.797, 0.744], [2.238, 2.223, 7.675], [0.186, 0.458, 6.743], [9.597, 5.612, 8.384], [4.383, 6.259, 3.912], [6.569, 9.091, 10.842], [6.823, 4.259, 1.497], [0.47, 3.996, 1.537], [0.171, 2.83, 5.718], [6.566, 2.11, 10.567], [4.119, 3.148, 3.972], [8.173, 9.531, 5.958], [8.979, 1.007, 5.407], [3.008, 8.481, 9.624], [1.353, 5.063, 4.232], [9.203, 5.181, 2.408], [0.315, 6.735, 2.131], [6.865, 0.569, 4.446], [9.544, 0.078, 10.944], [2.329, 1.011, 5.022], [7.373, 6.356, 10.555]], "O": [[4.526, 3.122, 1.122], [3.624, 5.998, 8.631], [7.029, 3.889, 8.414], [6.403, 1.833, 2.33], [2.576, 8.014, 7.093], [9.214, 2.546, 7.496], [3.927, 10.024, 0.483], [3.85, 0.095, 8.105], [2.781, 4.782, 1.983], [2.799, 7.317, 2.056], [9.136, 7.922, 10.016], [9.127, 0.87, 2.694], [8.655, 7.787, 1.477], [0.591, 4.048, 8.996], [5.69, 5.378, 6.132], [0.137, 1.575, 9.433], [6.115, 10.547, 1.916], [4.924, 6.137, 1.002], [9.887, 5.212, 5.344], [6.415, 8.096, 7.683], [4.34, 0.479, 3.613], [8.09, 3.143, 3.863], [7.076, 5.521, 3.974], [10.839, 7.768, 5.961], [9.825, 5.282, 10.918], [6.221, 7.819, 5.079], [0.947, 5.262, 6.77], [4.618, 2.695, 8.685], [1.462, 10.611, 10.114], [1.244, 8.993, 3.543], [1.459, 9.167, 0.989], [2.436, 2.226, 2.12], [6.921, 0.334, 7.454], [9.39, 7.452, 3.908], [1.109, 6.63, 8.963], [5.16, 8.305, 2.149], [5.459, 4.568, 10.232], [8.248, 6.852, 6.269], [2.067, 2.791, 10.602], [4.538, 1.931, 6.209]], "Si": [[5.992, 3.167, 9.407], [7.852, 7.989, 0.019], [3.887, 1.639, 7.688], [3.587, 3.38, 2.441], [2.512, 9.474, 10.824], [1.207, 5.176, 2.562], [5.439, 9.421, 1.008], [5.827, 6.277, 4.759], [6.265, 5.404, 0.372], [5.892, 0.495, 3.113], [7.58, 0.026, 6.0], [9.656, 1.246, 1.168], [1.275, 2.576, 1.032], [9.064, 6.27, 9.827], [8.257, 1.492, 3.955], [6.149, 2.724, 1.02], [1.339, 2.623, 9.087], [0.101, 0.387, 10.605], [2.596, 7.26, 8.54], [9.626, 6.832, 2.418], [9.891, 4.246, 1.139], [3.84, 1.67, 4.722], [0.316, 4.491, 5.417], [10.084, 1.705, 6.46], [0.198, 5.474, 8.245], [7.746, 4.481, 2.934], [9.637, 6.86, 5.428], [7.255, 8.204, 6.297], [4.345, 6.923, 2.391], [1.375, 8.076, 2.199], [1.336, 1.615, 6.202]]}}, "run_times": ["melt and quench on the learned potential PET-MAD-S 1.6 (with VASP's single points, to correct its pressure), 6 runs (96 to 104 atoms): 5,140 to 7,930 s each on 4 vCPUs (AMD EPYC).", "r²SCAN+rVV10 relaxation in VASP, 6 runs (96 to 104 atoms): 212 to 622 s each on 16 vCPUs (AMD EPYC, Intel Xeon).", "r²SCAN response to a field in VASP, 4 runs (96 to 104 atoms): 762 to 2,087 s each on 16 vCPUs (AMD EPYC, Intel Xeon).", "r²SCAN+rVV10 force constants in VASP, 4 runs (96 to 104 atoms): 599 to 1,111 s each on 16 vCPUs (AMD EPYC, Intel Xeon).", "r²SCAN+rVV10 elastic constants in VASP, 6 runs (96 to 104 atoms): 838 to 1,566 s each on 16 vCPUs (AMD EPYC, Intel Xeon).", "HSE06 levels in VASP, 4 runs (96 to 104 atoms): 146 to 227 s each on 16 vCPUs (AMD EPYC).", "r²SCAN optical spectrum in VASP, 4 runs (96 to 104 atoms): 575 to 760 s each on 16 vCPUs (AMD EPYC, Intel Xeon)."]}